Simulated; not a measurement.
{"formula": "InGaAs2", "space_group": "I-42d", "property": "piezoelectric response", "method": {"name": "r²SCAN+rVV10, from the Berry phases and stresses of strained cells, the Born charges and the vibrations at Γ, at 0 K, with the response to a field in r²SCAN", "program": "dft", "known_error": "In our tests of r²SCAN on three crystals like wurtzite, d₃₃ was 2 to 20% from the measured one, and a soft crystal's coefficients, or those whose electrons' and atoms' parts largely cancel, can be much further off."}, "notes": ["The coefficients are the independent ones of one domain, in Voigt's notation, with x along a and y in the plane of a and b. e is for a held strain, and d for a free crystal."], "caution": "Some of these results are doubtful; see the notes after them.", "values": {"largest_longitudinal_e_C_per_m2": 0.14, "largest_longitudinal_d_pC_per_N": 1.5, "largest_shear_d_pC_per_N": 2.7, "size_of_hydrostatic_d_pC_per_N": 0.0, "largest_longitudinal_g_mV_m_per_N": 11.2, "largest_thickness_coupling_k2_percent": 0.1, "largest_shear_thickness_coupling_k2_percent": 0.2, "largest_clamped_film_e31f_C_per_m2": 0.13, "largest_harvesting_figure_GPa": 0.1, "e_C_per_m2": {"e14": -0.12, "e36": -0.13}, "d_pC_per_N": {"d14": -2.5, "d36": -2.7}, "elastic_constants_GPa": {"C11": 101, "C12": 50.6, "C13": 50.7, "C33": 98.1, "C44": 48.2, "C66": 48.1}}, "structure": {"cell": {"a": 5.875, "c": 11.656}, "sites": [["In", "4a", 0, 0, 0], ["Ga", "4b", 0, 0, 0.5], ["As", "8d", 0.2757, 0.25, 0.125]], "relaxed_in": "r²SCAN+rVV10", "starting_structure": "a calculated one from the Alexandria database"}, "ground_state": {"method": "r²SCAN+rVV10", "program": "dft", "energy_above_hull_meV_per_atom": 8, "magnetic_order": "none"}, "notes_on_the_results": {"notes": ["The longitudinal e is largest in size along (x, y, z) = (0.58, 0.58, 0.58), at −0.14 C/m². Of that, −0.94 comes from the electrons with the atoms held, and +0.80 from the atoms' shifts.", "A plate's most nearly longitudinal thickness vibration has a coupling k² of up to 0.1%, with the plate's normal along (x, y, z) = (0.58, 0.58, 0.58). Along it, the static permittivity with the cell held is 14.8, and the stiffness against stretching is 131 GPa. A shear thickness vibration's k² is up to 0.2%, with the normal along (x, y, z) = (0.71, 0.00, 0.71).", "In a film that its substrate holds in the plane, the transverse coefficient e₃₁,f, which is the charge on its faces for a stretch in the plane, is up to 0.13 C/m² in size, with the film's normal along c. The harvesting figure e₃₁,f²/ε is up to 0.1 GPa, with the normal along c, where the film's relative permittivity is 14.7.", "In size, the largest longitudinal d is 1.5 pC/N, along (x, y, z) = (0.58, 0.58, 0.58). The largest voltage coefficient g of a plate with electrodes on its faces, which is d over the free crystal's permittivity, both along its normal, is 11.2 mV m/N, along (x, y, z) = (0.58, 0.58, 0.58). The largest shear coefficient of any cut is 2.7 pC/N in size, with the field along c, and the shear in the plane normal to the field. The crystal isn't polar, so an equal pressure on all sides gives no polarisation.", "The electrons' and the atoms' parts largely cancel, so e and the figures that follow from it are rough.", "The remaining notes are on the crystal's structure and ground state.", "Only estimates put some other structures of this formula higher, so one may still be lower. They rest partly on a stored DFT result in the DFT code's r²SCAN, shifted by a fit to the scale of the DFT code's r²SCAN+rVV10, and partly on a structure that a learned potential relaxed, and DFT didn't.", "At its size, the gap in r²SCAN+rVV10 is typically 20 to 40% too narrow, by our tests, and can be under half the real one."]}, "run_times": {"this_property": ["r²SCAN+rVV10 finite-difference Γ-point phonons with their ground state (8 atoms, 200 k-points): 3.7 min on 16 vCPUs (Intel Xeon).", "r²SCAN DFPT permittivity and Born charges with their ground state, 2 runs (8 atoms): 42 min (200 k-points, 6,240-point k-mesh for the field's response in a reduced basis) and 1.7 h (800 k-points, 10,800-point k-mesh for the field's response in a reduced basis) on 32 vCPUs.", "r²SCAN+rVV10 single point with Berry-phase polarisation (8 atoms, 8×8×8 k-mesh): 90 s on 4 vCPUs (AMD EPYC).", "r²SCAN+rVV10 single point with Berry-phase polarisation, 4 runs (8 atoms, 8×8×8 k-mesh): 42 to 78 s each on 16 vCPUs (Intel Xeon), summing to 3.8 min.", "Together these used 80 vCPU-hours."]}}